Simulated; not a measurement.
{"formula": "Ag2CdSiS4", "space_group": "Pmn2_1", "property": "surface energy and band edges", "of": {"face": "(1 1 0)", "termination": "Cd, with S at 0.16 Å beneath it as cut"}, "method": {"name": "r²SCAN on a slab, with HSE06 for the band edges that are marked so", "program": "dft", "known_error": "In our tests on ten faces, ionisation energies were on average 0.4 eV off in HSE06 and 0.8 in r²SCAN, and up to 1.1 and 1.7 too low (MgO), and seven faces' affinities 0.3 and 0.4 eV off on average, and up to 0.9 and 1.2; the surface energy is untested."}, "notes": ["The cut breaks 5.8 Ag–S (2.56 Å) and 2.9 Cd–S (2.58 Å) bonds per nm², for the two new faces together.", "The slab is bare and stoichiometric. A learned potential (PET-OMat) chose its cut and starting positions, from which r²SCAN relaxed it, with its middle held. A reconstruction may have been missed.", "The remaining notes are on the crystal's structure and ground state.", "r²SCAN puts Cu's and Ag's filled d levels too high, so such a compound's gap is typically 0.6 to 1.1 eV too narrow, and can close."], "caution": "Some of these results are doubtful; see the notes after them.", "structure": {"cell": {"a": 7.648, "b": 7.045, "c": 6.606}, "sites": [["Ag", "4b", 0.2397, 0.173, 0], ["Cd", "2a", 0, 0.3633, 0.4814], ["Si", "2a", 0, 0.6766, 0.9834], ["S", "2a", 0, 0.3945, 0.8679], ["S", "2a", 0, 0.6815, 0.3057], ["S", "4b", 0.2263, 0.8279, 0.88]], "relaxed_in": "r²SCAN", "starting_structure": "a calculated one from the Materials Cloud three-dimensional crystals database, as copied in the data set Massive Atomic Diversity", "slab": {"atoms": 48, "thickness_A": 15.5, "surface_cell": {"a": 6.61, "b": 10.4, "gamma": 90.0}}}, "values": {"surface_energy_J_per_m2": 0.27, "ionisation_energy_eV": 5.57, "electron_affinity_eV": 4.05, "ionisation_energy_hse06_eV": 6.02, "electron_affinity_hse06_eV": 3.82, "gap_at_face_eV": 1.52, "tensile_surface_stress_averaged_over_directions_N_per_m": -0.1, "outer_atoms_move_out_from_slab_middle_A": {"Cd": -0.71}}, "ground_state": {"method": "r²SCAN", "program": "dft", "energy_above_hull_meV_per_atom": 0, "magnetic_order": "none"}, "notes_on_the_results": {"notes": ["The surface stress isn't converged with thickness: a thinner slab gives -0.3 N/m."]}, "run_times": {"this_property": ["The learned potential PET-OMat, first guess at the structure, which DFT may not use (16 atoms): 8 s on 4 vCPUs (AMD EPYC).", "The learned potential PET-OMat, screening and relaxations of candidate slabs, 3 runs (at most 128 atoms): from 59 s (1 face) to 8.7 min (14 faces) on 16 vCPUs (AMD EPYC), summing to 12 min.", "r²SCAN relaxation in a fixed cell, 6 runs (cell with vacuum): from 1.9 min (32 atoms, 6 k-points, 4 steps) to 7.7 min (96 atoms, 3 k-points, 7 steps) on 16 vCPUs, summing to 18 min.", "r²SCAN single point, 7 runs: from 11 s (16 atoms, 48 k-points) to 52 s (32 atoms, 8 k-points, cell with vacuum) on 4 vCPUs (AMD EPYC), summing to 2.8 min.", "r²SCAN single point, 5 runs (cell with vacuum): from 20 s (64 atoms, 2 k-points) to 5.6 min (96 atoms, 8 k-points) on 16 vCPUs, summing to 13 min.", "r²SCAN single point with band energies, 3 runs (cell with vacuum): from 97 s (48 atoms, 8 k-points, bands at 14 k-points) to 21 min (96 atoms, 8 k-points, bands at 14 k-points) on 16 vCPUs (AMD EPYC), summing to 25 min.", "r²SCAN single point with band energies, 2 runs (16 atoms, bands at 1 k-point): 8 s (24 k-points) and 10 s (36 k-points) on 4 vCPUs (AMD EPYC).", "HSE06 single point, 3 runs: from 89 s (16 atoms, 36 k-points) to 5.3 min (32 atoms, 4 k-points, cell with vacuum) on 16 vCPUs (AMD EPYC), summing to 11 min.", "HSE06 single point (64 atoms, 2 k-points, cell with vacuum): 26 min on 32 vCPUs (AMD EPYC).", "Together these used 35 vCPU-hours.", "These runs were for 3 cuts of its faces together."]}}